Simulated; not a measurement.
{"formula": "Hf3Po2", "space_group": "I4/mmm", "property": "electric field gradients and quadrupole couplings", "method": {"name": "r²SCAN+rVV10", "program": "dft", "known_error": "In our tests on 74 crystals, 83 quadrupole couplings of various elements lay typically 10% from the measured ones, and within 25% four times in five, though small ones can be far off."}, "notes": ["The gradients are for atoms at rest. Vzz is the tensor's principal value of largest size. A coupling is the size of eQVzz/h, for the isotope's tabulated quadrupole moment Q (Stone, IAEA, INDC(NDS)-0833, 2021). A site's number counts its element's sites in the structure's order.", "Spin–orbit coupling is left out, which can move the gradients at and beside Hf and Po. In our tests it moved some heavy elements' by next to nothing, and Bi's in Bi₂Se₃ by over half.", "We haven't compared a gradient at Po with measurement, so the known error doesn't cover it.", "The remaining notes are on the crystal's structure and ground state.", "Nearly all the compounds of Po from which the hull is built are copies of like elements' compounds, so a missing competing phase is likelier than usual."], "caution": "Some of these results are doubtful; see the notes after them.", "values": {"sites": {"Hf1": {"Vzz_1e21_V_per_m2": 26.0, "asymmetry": 0.0, "Vzz_axis": "along c (towards a neighbouring Po)", "isotope": "177Hf", "quadrupole_coupling_size_MHz": 2120, "highest_NQR_line_MHz": 454}, "Hf2": {"Vzz_1e21_V_per_m2": 5.55, "asymmetry": 0.0, "Vzz_axis": "along c (towards a neighbouring Hf)", "isotope": "177Hf", "quadrupole_coupling_size_MHz": 452, "highest_NQR_line_MHz": 96.9}, "Po": {"Vzz_1e21_V_per_m2": 25.2, "asymmetry": 0.0}}}, "structure": {"cell": {"a": 3.735, "c": 18.911}, "sites": [["Hf", "2a", 0, 0, 0], ["Hf", "4e", 0, 0, 0.4128], ["Po", "4e", 0, 0, 0.1654]], "relaxed_in": "r²SCAN+rVV10", "starting_structure": "a guess, made by putting other elements into another crystal's structure, with its cell estimated from like compounds, by learned potentials and a fit to DFT's volumes"}, "ground_state": {"method": "r²SCAN+rVV10", "program": "dft", "energy_above_hull_meV_per_atom": 0, "magnetic_order": "none"}, "notes_on_the_results": {"notes": ["At Po, a coarser mesh of k-points may change the gradient by up to a quarter, or by 0.04 × 10²¹ V/m² where it is small."]}, "run_times": {"this_property": ["r²SCAN+rVV10 single point with electric field gradients (5 atoms, 3,125 k-points): 30 s on 16 vCPUs (Intel Xeon).", "r²SCAN+rVV10 single point with electric field gradients (5 atoms, 1,600 k-points): 52 s on 4 vCPUs (Intel Xeon).", "Together these used 11 vCPU-minutes."]}}